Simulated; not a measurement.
{"formula": "K2O2", "space_group": "Cmce", "property": "relaxed structure and ground state", "method": {"name": "LAK", "program": "VASP 6.6.1", "in_general": "The crystal is relaxed with density functional theory in VASP, a plane-wave PAW code, using LAK, a meta-GGA functional, with spin. DFT starts from a learned potential's guess (PET-MAD or PET-OMat) where that lies near the starting structure, and from the starting structure too where the guess goes far. A few collinear magnetic orders are tried wherever a moment survives, and the relaxation keeps the starting symmetry unless such an order lowers it. All this is at 0 K, for perfectly ordered crystals, without zero-point energy, spin–orbit coupling, a Hubbard U or long-range dispersion forces. VASP gives the energies, forces and stresses, and our own optimiser moves the atoms and the cell, with the stress corrected for the finite cutoff."}, "notes": ["Its formula, as written here, counts as 2 formula units."], "values": {"volume_Å3_per_atom": 18.76, "density_g_per_cm3": 2.44, "formation_energy_eV_per_atom": -1.24, "band_gap_eV": 2.81, "least_direct_gap_eV": 2.88, "magnetic_order": "none"}, "structure": {"cell": {"a": 6.681, "b": 6.948, "c": 6.464}, "sites": [["K", "8e", 0.25, 0.1615, 0.25], ["O", "8f", 0, 0.0878, 0.5695]], "relaxed_in": "LAK", "starting_structure": "a measured one from the Crystallography Open Database", "before_relaxation": {"space_group": "Cmce", "cell": {"a": 6.736, "b": 7.001, "c": 6.479}, "sites": [["K", "8e", 0.25, 0.16, 0.25], ["O", "8f", 0, 0.088, 0.566]]}}, "measured": ["Measured at an unlisted temperature: a = 6.736 Å, b = 7.001 Å and c = 6.479 Å (Wyckoff, Crystal Structures, volume 1, 1963; COD 9008989). The relaxed volume is 1.8% smaller. In the measured cell, the relaxed fractional coordinates put every atom within 0.03 Å of its measured place."], "notes_on_the_results": {"notes": ["Relaxed K₂O₂ (its formula unit is taken as KO): space group Cmce, 8 atoms in the primitive cell, 18.76 Å³ per atom, 2.44 g/cm³", "Neighbours: K has 6 O (2 at 2.67, 2 at 2.68 and 2 at 2.71 Å). O has 1 O at 1.52 Å and 6 K (2 at 2.67, 2 at 2.68 and 2 at 2.71 Å). The shortest K–K distance is 3.34 Å.", "Formation energy: −1.240 eV per atom, from bcc K (space group Im-3m) and O₂ molecules.", "Magnetism: no moments survive from a start with parallel spins.", "Band gap (LAK): 2.81 eV, indirect, from the zone-boundary point k = (0, 1, 0) to a point near k = (0, 0.3, 0). The least direct gap is 2.88 eV, at a point near k = (0, 0.3, 0). Here k is in the reciprocal axes of the conventional cell."]}, "run_times": {"this_calculation": ["VASP, LAK single point, 2 runs (8 atoms): 58 s (32 k-points, spin-polarised, light settings) and 86 s (144 k-points) on 4 vCPUs.", "The learned potential PET-OMat, finite-difference Hessian to precondition DFT's relaxation (8 atoms): 11 s on 4 vCPUs (AMD EPYC).", "VASP, LAK relaxation (8 atoms, 32 k-points, 3 steps): 2.5 min on 4 vCPUs (AMD EPYC).", "VASP, LAK single point with band energies (8 atoms, 72 k-points, bands at 111 k-points): 6.0 min on 4 vCPUs (AMD EPYC).", "Together these used 44 vCPU-minutes."]}}